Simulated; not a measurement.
{"formula": "PbF4", "space_group": "I4/mmm", "property": "band gap under pressure", "method": {"name": "r²SCAN+rVV10, from cells of slightly less and more volume with the shape and atoms relaxed, at 0 K", "program": "dft", "known_error": "In our tests of r²SCAN on nine mostly stiff crystals without moments, the gap's dE/d ln V was on average 1.0 eV from the measured one and its dE/dP 7 meV per GPa, though a soft crystal's error per GPa can be many times that."}, "notes": ["Its molecules, chains or layers are only weakly bound to one another, so the modulus, and any slope per GPa, is rough.", "The slopes leave out spin–orbit coupling, which can change them.", "The remaining notes are on the crystal's structure and ground state.", "A real form can lie above another if it is made at high pressure or temperature. DFT can also misrank two forms, as r²SCAN puts rutile above anatase, and hcp Co above bcc.", "The gap of a halide in r²SCAN+rVV10 is typically 25 to 35% too narrow, by our tests."], "caution": "Some of these results are doubtful; see the notes after them.", "values": {"gap_slope_with_pressure_meV_per_GPa": -5.3, "gap_slope_with_log_volume_eV": 0.19, "least_direct_gap_slope_with_log_volume_eV": 0.97, "hydrostatic_bulk_modulus_GPa": 34.8}, "structure": {"cell": {"a": 4.276, "c": 7.72}, "sites": [["Pb", "2a", 0, 0, 0], ["F", "4c", 0, 0.5, 0], ["F", "4e", 0, 0, 0.2555]], "relaxed_in": "r²SCAN+rVV10", "starting_structure": "a measured one from the Crystallography Open Database"}, "ground_state": {"method": "r²SCAN+rVV10", "program": "dft", "energy_above_hull_meV_per_atom": 33, "band_gap_eV": 2.68, "band_gap_with_spin_orbit_eV": 2.7, "magnetic_order": "none"}, "notes_on_the_results": {"notes": ["With 2% less and more volume (steps of 0.02 in ln V), and the shape and atoms relaxed, the pressure changes by +0.76 and −0.63 GPa, which is a bulk modulus of 34.8 GPa. Each 1% of volume changes a by 0.12% and c by 0.75%.", "The r²SCAN+rVV10 gap changes by −2 meV when squeezed and by +5 meV when stretched, so dE/d ln V is 0.19 eV and dE/dP is −5.3 meV per GPa. The two sides differ, so that slope is rough.", "The least direct gap changes by −19 meV when squeezed and by +20 meV when stretched, so its dE/d ln V is 0.97 eV and its dE/dP is −28.0 meV per GPa.", "A slope of under 1 eV in the volume is within the method's error, so even its sign is unsure.", "The remaining notes are on the crystal's structure and ground state.", "The crystal lies 33 meV per atom above another structure of this formula, one from OQMD in space group I4_1/amd."]}, "run_times": {"this_property": ["r²SCAN+rVV10 relaxation in a fixed cell, 5 runs (5 atoms, 600 k-points): from 6 s (1 step) to 9 s (2 steps) on 4 vCPUs (AMD EPYC), summing to 39 s.", "r²SCAN+rVV10 single point with band energies, 3 runs (5 atoms, 128 k-points, bands at 49 k-points): 5 s each on 4 vCPUs (AMD EPYC), summing to 15 s.", "Together these used 3.6 vCPU-minutes."]}}